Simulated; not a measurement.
{"formula": "NaCaMgFeSi4O12", "space_group": "C2", "property": "orbital make-up of the electronic states", "method": {"name": "r²SCAN+U (U = 2.5 eV on Fe), with Löwdin's projections of the states", "program": "our DFT code", "known_error": "In our tests on eleven compounds of Cr to Ni, VASP's U, which acts on other orbitals than our DFT code's, gave the d states 1 to 9 points more of the valence edge, in one made the lowest empty state another band's, and moved the d states' centre up by up to 0.4 eV and the anion's p down by up to 0.6 in the five where those were compared, while another choice of orbitals often changes a share by 10 to 60% of itself."}, "notes": ["Our DFT code projects the states on free atoms' orbitals, made orthogonal by Löwdin's method, and our own script averages over energy, so counts and shares are approximate.", "A shell's centre is the mean energy of the middle 80% of its filled states, over all its element's atoms, and its marks are the means around their 10% and 90% points. Its count includes its share of the bonds, so a formally empty shell has one too.", "What a shell has below the lowest energy that is counted, as in the 2s bands of N, O and F, is left out, so its count can be short.", "Energies are from the valence-band top, and states are counted down to −12 eV. A shell may have gaps between its marks, so its centre is a mean and needn't be a level. Weight in a distant band can pull a mark far out, and the centre too.", "The U lowers the filled states of the shell that it acts on and raises the empty ones, so these figures depend on its size.", "The shares of the highest filled and the lowest empty state are means over any states that are degenerate with them. Those within 0.3 eV can differ, since a flatter band nearby can outweigh that state.", "The rest of the states lies in shells that aren't named, such as most elements' outer s, or in no orbital, as between the atoms. Most metals' empty p shells aren't projected on, so their neighbours' counts and shares take in part of that weight.", "The empty d shell of Ca is projected on for the shares, and not for the counts.", "The d shell of Ca is wide enough to take in part of the neighbours' states, so its weight in the filled states can be too high.", "The remaining notes are on the crystal's structure and ground state.", "In our tests on oxides, the gap in r²SCAN with a U missed measured ones by 0.5 eV on average, and was about as often too wide as too narrow.", "r²SCAN+U can choose the wrong magnetic order, or give one to a crystal that really has none."], "values": {"filled_shells": {"Fe 3d": {"electrons_per_atom": 5.6, "centre_eV": -5.48, "lower_mark_eV": -6.8, "upper_mark_eV": -1.6}, "Si 3p": {"electrons_per_atom": 0.9, "centre_eV": -4.49, "lower_mark_eV": -7.0, "upper_mark_eV": -1.7}, "O 2p": {"electrons_per_atom": 5.2, "centre_eV": -2.66, "lower_mark_eV": -6.0, "upper_mark_eV": -0.6}}, "shares_within_0.3_eV_of_the_valence_band_top_percent": {"O 2p": 89, "Fe 3d": 7, "Si 3p": 1, "the rest": 3}, "shares_within_0.3_eV_of_the_conduction_band_bottom_percent": {"Fe 3d": 91, "O 2p": 7, "Si 3p": 1, "the rest": 1}, "shares_of_the_highest_filled_state_percent": {"O 2p": 91, "Fe 3d": 6, "Si 3p": 1, "the rest": 2}, "shares_of_the_lowest_empty_state_percent": {"Fe 3d": 92, "O 2p": 6, "Si 3p": 1, "the rest": 1}}, "structure": {"cell": {"a": 9.717, "b": 8.857, "c": 5.277, "beta": 106.75}, "sites": [["Na", "2a", 0, -0.0003, 0], ["Ca", "2b", 0, 0.601, 0.5], ["Mg", "2a", 0, 0.3911, 0], ["Fe", "2b", 0, 0.1984, 0.5], ["Si", "4c", 0.2112, 0.8909, 0.515], ["Si", "4c", 0.2117, 0.7075, 0.0199], ["O", "4c", 0.115, 0.2169, 0.882], ["O", "4c", 0.1152, 0.3836, 0.3974], ["O", "4c", 0.1382, 0.548, 0.9336], ["O", "4c", 0.1408, 0.0541, 0.4404], ["O", "4c", 0.1465, 0.7832, 0.2491], ["O", "4c", 0.1509, 0.8117, 0.7453]], "relaxed_in": "r²SCAN+U (U = 2.5 eV on Fe)", "starting_structure": "a calculated one from the Materials Project"}, "ground_state": {"method": "r²SCAN+U", "program": "our DFT code", "energy_above_hull_meV_per_atom": 0, "magnetic_order": "antiferromagnetic"}, "run_times": {"this_property": ["Our DFT code, r²SCAN+U single point with density of states, 2 runs (40 atoms, 45 k-points, 462-point k-mesh for the density of states, spin-polarised): 4.2 to 8.3 min each on 16 vCPUs.", "Of these, the runs added for the analysis of the shells (methods run: r²SCAN+U) used 2.2 vCPU-hours.", "Of these, the runs added for the analysis of the band edges (methods run: r²SCAN+U) used 66 vCPU-minutes.", "A calculation may also rest on runs that weren't added for it."]}}